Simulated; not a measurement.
{"subject": "Segregation of Si to the coincidence interface of Mo(110) with TiN(001)", "series": ["Guests at the coincidence interface of Mo(110) with TiN(001), in which the guest changes", "Si at the interfaces of Mo (bcc), in which the other material or the faces that meet changes"], "method": "Plane-wave PAW r²SCAN, at a cutoff of 510 eV, with no spin–orbit coupling, zero-point energy or entropy. The periodic cell has 150 sites and one guest for every 0.84 nm² of the interface, 8.2 Å from its images. Its size is fixed, and its second interface, whose atoms are held, is 13.4 Å away across the Mo. The learned potential PET-MAD proposed forms at the interface from 70 starts. r²SCAN relaxed 6 of those forms, mostly the likeliest to be lowest. The perfect crystal, in a cell of 128 sites, was searched likewise. The starts had the guest both on sites and in holes, and an atom that it replaces goes to the perfect crystal. A guest beside a vacancy wasn't tried, and a large one may lie lower there. Nor was it tried on the sites of the TiN or inside that, where it may lie lower. Relaxations ran to 0.015 eV/Å, looser than the program's default, on 5 k-points with a Gaussian smearing of 0.25 eV. Each energy is a single point on 30 k-points, at a smearing of 0.15 eV, with a search for lower electronic states, extrapolated to no smearing. In those the program solves a few k-points and interpolates to the rest, which isn't its default, and the search's trials take a coarser mesh. The other cells' meshes are about as dense. The other methods are such single points on r²SCAN's lowest structures, scaled to their own volume of Mo: PBEsol (480 eV, lengths × 0.9932) and RPBE (480 eV, lengths × 1.008). Neighbours are an element's atoms up to 1.25 times as far as its nearest. A segregation energy is a form's energy less that of the guest's lowest form in the perfect crystal, so a negative one means that the interface binds it. Whether the guest would dissolve or precipitate isn't tested.", "known_errors": "In our tests on 6 cases at interfaces, twice the area moved the lowest segregation energy by 0.04 eV on average (8% of the mean size, and at most 0.11 eV), and the change in the work of separation by 0.07 eV on average (8% of the mean size, and at most 0.18 eV). Harder searches on other potentials found a form over 0.05 eV lower, in the bulk or at the interface, in none of 20 random cases, and on the faces in 4 of 20. None of those tests had a compound wire or SiO2. ", "lab_check": "Too few measurements could be compared to pass or fail our segregation energies at interfaces. Against the only one, a loosely measured enthalpy at Al's interface with Al₂O₃, r²SCAN bound the guest too weakly, by 57% of the measured size.", "clean_interface": {"method": "r²SCAN", "surface_cells_of_wire_and_partner": [12, 10], "angle_between_their_shortest_lattice_vectors_deg": 26.2, "wire_strain_percent": 0, "partner_principal_strains_percent": [-1.9, -4.1], "wire_thickness_A": 13.4, "partner_thickness_A": 8.8, "wire_atoms_in_a_full_layer": 12, "wire_atoms_added_at_the_interface": -2, "wires_outer_layers": [{"atoms": 10, "spacing_from_the_partners_first_layer_A": 2.15}], "pairs_across_the_interface": {"Mo-N": {"shortest_A": 2.19, "within_2.7_A": {"pairs_per_nm2": 11.9, "mean_A": 2.21}}, "Mo-Ti": {"shortest_A": 2.7, "within_3.77_A": {"pairs_per_nm2": 47.5, "mean_A": 2.96}}}, "parted_face": "The faces keep the interface's own arrangement or number of atoms, so they aren't both perfect.", "work_of_adhesion_against_a_perfect_face_J_m2": 2.2, "work_of_parting_one_layer_within_the_wire_J_m2": 5.0, "found_by": "learned potentials' searches over translations and the number of the wire's atoms, with the lowest forms relaxed in r²SCAN. The orientation and termination were chosen, and the interface was kept sharp."}, "in_the_perfect_crystal": [{"form": "in place of Mo", "r²SCAN": {"site_without_the_guest": {"neighbours": "14 Mo at a mean 2.91 Å", "Voronoi_volume_A3": 15.6}, "guest_to_neighbours_A": {"Mo": [2.73, 2.74, 2.74, 2.74, 2.74, 2.74, 2.74, 2.74, 3.11, 3.11, 3.11, 3.11, 3.11, 3.11]}, "guest_Voronoi_volume_A3": 15.6, "largest_move_of_the_host_A": 0.04, "guest_Bader_charge_e": -0.56}}], "at_the_interface": [{"form": "interstitial, 1.7 Å from the plane", "such_places_per_nm2": 1.19, "r²SCAN": {"nearest_site_of_the_clean_cell_A": 2.15, "guest_to_neighbours_A": {"Mo": [2.43, 2.43, 2.44, 2.44, 2.52, 2.52, 2.75, 2.75], "Ti": [2.54]}, "guest_Voronoi_volume_A3": 12.7, "largest_move_of_the_host_A": 0.29, "guest_Bader_charge_e": -0.84, "segregation_energy_eV": -1.51}}, {"form": "interstitial, 1.7 Å from the plane", "such_places_per_nm2": 2.37, "r²SCAN": {"nearest_site_of_the_clean_cell_A": 1.95, "guest_to_neighbours_A": {"Mo": [2.39, 2.39, 2.46, 2.5, 2.52, 2.52, 2.64, 2.89], "Ti": [2.55]}, "guest_Voronoi_volume_A3": 12.7, "largest_move_of_the_host_A": 0.47, "guest_Bader_charge_e": -0.82, "segregation_energy_eV": -1.15}}, {"form": "interstitial, 1.6 Å from the plane", "such_places_per_nm2": 2.37, "r²SCAN": {"nearest_site_of_the_clean_cell_A": 1.47, "guest_to_neighbours_A": {"Mo": [2.37, 2.39, 2.47, 2.48, 2.49, 2.54, 2.55], "Ti": [2.54]}, "guest_Voronoi_volume_A3": 12.6, "largest_move_of_the_host_A": 0.93, "guest_Bader_charge_e": -0.78, "segregation_energy_eV": -0.4}}, {"form": "in place of Mo, 3.2 Å from the plane", "such_places_per_nm2": 2.37, "r²SCAN": {"site_without_the_guest": {"neighbours": "12 Mo at a mean 2.88 Å", "Voronoi_volume_A3": 16.6}, "guest_to_neighbours_A": {"Mo": [2.61, 2.65, 2.68, 2.69, 2.72, 2.73, 2.74, 2.74, 3.05, 3.07, 3.14, 3.21]}, "guest_Voronoi_volume_A3": 15.9, "largest_move_of_the_host_A": 0.16, "guest_Bader_charge_e": -0.55, "segregation_energy_eV": -0.38}}, {"form": "in place of Mo, 1.4 Å from the plane", "such_places_per_nm2": 2.37, "r²SCAN": {"site_without_the_guest": {"neighbours": "1 N at a mean 2.22 Å, 7 Mo at a mean 2.87 Å and 4 Ti at a mean 2.95 Å", "Voronoi_volume_A3": 16.0}, "guest_off_that_site_A": 0.89, "guest_to_neighbours_A": {"Mo": [2.44, 2.5, 2.53, 2.55, 2.76, 2.78, 3.01], "Ti": [2.57], "N": [2.94, 3.28, 3.52]}, "guest_Voronoi_volume_A3": 15.5, "largest_move_of_the_host_A": 0.13, "guest_Bader_charge_e": -0.62, "segregation_energy_eV": -0.13}}, {"form": "interstitial, 1.6 Å from the plane", "such_places_per_nm2": 1.19, "r²SCAN": {"nearest_site_of_the_clean_cell_A": 1.81, "guest_to_neighbours_A": {"Mo": [2.39, 2.4, 2.4, 2.41, 2.53, 2.55], "Ti": [2.45]}, "guest_Voronoi_volume_A3": 13.0, "largest_move_of_the_host_A": 0.58, "guest_Bader_charge_e": -0.75, "segregation_energy_eV": -0.1}}], "lowest_form": {"segregation_energy_eV": {"r²SCAN": -1.51, "PBEsol": -1.48, "RPBE": -1.43}, "agreement": "The methods agree on the sign. In r²SCAN, PBEsol and RPBE the interface binds the guest. They span 0.08 eV, or 5% of the largest."}, "cohesion": {"method": "The cell is parted between its two materials by 13 Å of vacuum, with a dipole correction, and relaxed. The change in the work of separation is the guest's energy on the faces less that in its lowest form at the interface (Rice and Wang's measure), so a positive one strengthens it and a negative one embrittles it. This is ideal brittle parting, with no plasticity, and it matters only as far as the guest gathers there. r²SCAN relaxed 3 of the potential's forms on the faces. The two materials stay joined at the cell's second interface.", "lab_check": "This sort missed its lab check, of the sign of a guest's effect on adhesion. With the guest in the lowest form that counted on either face, r²SCAN (in some cases r²SCAN+rVV10) had the right sign in 12 of 13 cases where it lowers a measured adhesion, and in 6 of 11 where it raises one (3 of 11 before we found values on oxides' faces unsound, and stopped counting them). With the guest kept on the wire's face those were 9 of 13 and 9 of 11. Most of the measurements are loose, and a bare face can be far more reactive than a real one.", "doubts": ["Some of these results are doubtful; see the notes after them."], "with_the_guest_on_the_face_of_the_wire": {"form": "added, 0.3 Å beneath the outermost plane of the face of Mo", "r²SCAN": {"guest_to_neighbours_A": {"Mo": [2.61, 2.61, 2.69, 2.69, 2.75, 2.75, 2.97, 2.97]}, "largest_move_of_the_host_A": 0.2, "guest_Bader_charge_e": -0.72, "change_in_work_function_eV": 0.13, "segregation_energy_eV": -2.5}, "change_in_work_of_separation_eV_per_guest": {"r²SCAN": -0.99, "PBEsol": -0.9, "RPBE": -0.82}, "at_this_coverage": {"r²SCAN": {"J_m2": -0.19, "percent_of_the_clean_work": -6.3}}, "agreement": "The methods agree on the sign. In r²SCAN, PBEsol and RPBE it lowers the work of separation of the interface. They span 0.17 eV, or 17% of the largest."}, "with_the_guest_on_the_face_of_the_other_material": {"form": "added, 1.7 Å beyond the outermost plane of the face of TiN", "r²SCAN": {"guest_to_neighbours_A": {"N": [1.83]}, "largest_move_of_the_host_A": 0.15, "guest_Bader_charge_e": 0.02, "change_in_work_function_eV": 0.86, "segregation_energy_eV": 1.46}, "change_in_work_of_separation_eV_per_guest": {"r²SCAN": 2.97, "PBEsol": 3.18, "RPBE": 2.95}, "at_this_coverage": {"r²SCAN": {"J_m2": 0.56, "percent_of_the_clean_work": 19.0}}, "agreement": "The methods agree on the sign. In r²SCAN, PBEsol and RPBE it raises the work of this parting, which isn't the easiest. They span 0.23 eV, or 7% of the largest."}, "notes_on_the_results": {"doubts": ["So its faces are metastable, and the value of a guest that disturbs them is unsure by up to about 1.6 eV."]}}, "structure": {"about": "The lowest form at the interface, relaxed in r²SCAN, in Å, from the guest outwards. The interface is normal to z.", "cell": [[8.186, 0.0, 0.0], [1.819, 10.29, 0.0], [0.0, 0.0, 22.202]], "atoms": "Si 0.00 0.00 0.00; Mo 0.37 -2.31 0.68; Mo -0.38 2.31 0.68; Mo 0.99 1.38 -1.74; Mo -0.99 -1.39 -1.74; Mo 2.45 0.08 0.57; Mo -2.45 -0.08 0.57; Ti 0.00 0.00 2.54; Mo -1.79 1.29 -1.64; Mo 1.79 -1.29 -1.64; N 2.06 0.01 2.74; N -2.06 -0.01 2.74; N 0.07 -2.06 2.78; N -0.07 2.06 2.78; Mo 0.00 0.00 -3.88; Ti 2.01 2.06 2.73; Ti -2.01 -2.06 2.73; Ti 2.11 -2.08 2.76; Ti -2.11 2.08 2.76; Mo -3.65 -1.27 -1.63; Mo 3.65 1.27 -1.63; Mo 0.02 3.90 -1.59; Mo -0.02 -3.90 -1.59; Mo 1.70 4.05 0.69; Mo -1.70 -4.06 0.69; Mo -0.91 2.59 -3.85; Mo 0.91 -2.59 -3.85; Mo 2.73 -0.01 -3.86; Mo -2.73 0.01 -3.86; N 0.00 0.00 4.82; Ti 4.09 0.00 2.76; Mo -4.29 -2.40 0.59; Mo 4.30 2.40 0.59; Mo -2.73 3.81 -1.61; Mo 2.73 -3.82 -1.61; Mo 1.83 2.59 -3.88; Mo -1.83 -2.59 -3.88; Mo -1.99 4.55 0.71; Mo 1.99 -4.56 0.71; Ti -0.10 4.15 2.84; Ti 0.10 -4.15 2.84; Mo 2.82 3.89 -1.65; Mo -2.82 -3.89 -1.65; Ti 2.04 0.01 4.87; Ti -2.05 -0.01 4.87; Ti 0.05 -2.04 4.89; Ti -0.06 2.04 4.89; N 4.05 2.07 2.79; N -4.05 -2.07 2.79; N 1.94 4.09 2.85; N -1.95 -4.09 2.85; N 2.13 -4.14 2.88; N -2.14 4.14 2.88; N 2.00 2.05 4.87; N -2.00 -2.06 4.87; N 2.09 -2.06 4.91; N -2.10 2.06 4.92; Mo -3.62 2.57 -3.86; Mo 3.62 -2.57 -3.86; Mo 0.91 1.29 -6.08; Mo -0.91 -1.29 -6.08; N 4.09 0.00 4.89; Ti 4.01 4.10 2.84; Ti -4.01 -4.10 2.84; N -0.09 4.11 4.96; N 0.09 -4.11 4.96; Mo 1.80 -1.28 -6.08; Mo -1.80 1.28 -6.08; Mo 0.91 5.14 -3.83; Mo -1.82 5.14 -3.85; Ti 4.05 2.06 4.91; Ti -4.05 -2.06 4.90; Ti 1.95 4.10 4.95; Ti -1.95 -4.10 4.95; Ti 2.13 -4.12 4.97; Ti -2.13 4.12 4.97; Ti 0.00 0.00 7.03; Mo 3.63 1.29 -6.06; Mo -3.63 -1.29 -6.06; Mo -0.01 -3.86 -6.07; Mo 0.01 3.86 -6.07; N 2.05 0.00 7.04; N -2.05 0.00 7.04; N 0.04 -2.05 7.04; N -0.05 2.05 7.04; Mo 3.64 5.14 -3.85; N 4.00 4.12 4.96; N -4.00 -4.12 4.97; Ti 2.01 2.04 7.04; Ti -2.01 -2.05 7.04; Ti 2.10 -2.04 7.09; Ti -2.10 2.04 7.09; Mo -2.73 3.85 -6.06; Mo 2.73 -3.86 -6.06; Mo 2.72 3.87 -6.07; Mo -2.73 -3.87 -6.07; Ti 4.09 0.00 7.06; Ti 0.09 -4.11 7.12; Ti -0.10 4.11 7.12; Mo 0.00 0.00 -8.36; N 4.05 2.05 7.08; N -4.05 -2.05 7.08; N 1.96 4.12 7.09; N -1.96 -4.12 7.09; N 2.14 -4.11 7.13; N -2.14 4.11 7.13; Mo 2.72 -0.04 -8.27; Mo -2.72 0.04 -8.27; Mo -0.92 2.60 -8.31; Mo 0.91 -2.60 -8.31; Mo 1.79 2.57 -8.32; Mo -1.79 -2.57 -8.32; N 0.00 0.00 9.04; Ti 4.01 4.10 7.11; Ti -4.01 -4.10 7.11; Mo 3.63 -2.55 -8.25; Mo -3.63 2.55 -8.25; Ti 0.05 -2.00 9.17; Ti -0.06 2.01 9.17; Ti 2.08 0.06 9.21; Ti -2.08 -0.06 9.21; N 1.99 2.06 9.10; N -2.00 -2.06 9.10; N 2.07 -2.00 9.26; N -2.07 2.01 9.26; Mo 0.91 5.14 -8.33; Mo 1.79 -5.14 -8.27; Mo -1.79 5.14 -8.27; N 4.09 0.00 9.22; N 0.08 -4.09 9.29; N -0.08 4.09 9.29; Ti 1.93 4.09 9.21; Ti -1.93 -4.09 9.21; Ti 2.09 -4.15 9.27; Ti -2.10 4.15 9.27; Ti 4.08 2.11 9.31; Ti -4.09 -2.11 9.31; Mo 0.93 1.28 -10.43; Mo -0.94 -1.28 -10.43; Mo 1.79 -1.40 -10.60; Mo -1.80 1.40 -10.60; N 3.99 4.11 9.30; N -4.00 -4.11 9.30; Mo 3.58 1.21 -10.39; Mo -3.59 -1.21 -10.39; Mo 2.79 -3.85 -10.34; Mo -2.80 3.85 -10.34; Mo 0.00 -3.92 -10.71; Mo -0.01 3.92 -10.71; Mo 2.80 3.85 -10.42; Mo -2.80 -3.85 -10.42"}, "run_times": ["relaxations with the learned potential PET-MAD, which propose the guest's sites, 3 runs (128 to 150 atoms): 60 to 259 s each on 16 vCPUs (AMD EPYC, Intel Xeon).", "r²SCAN relaxation, 15 runs (128 to 151 atoms): 151 to 951 s each on 8 vCPUs (AMD EPYC, Intel Xeon).", "r²SCAN single point, with a search for lower electronic states, in the DFT code, 9 runs (128 to 151 atoms): 35 to 75 s each on one H200.", "r²SCAN single point, with a search for lower electronic states, in the DFT code, 4 runs (128 to 151 atoms): 518 to 3,408 s each on 16 vCPUs (AMD EPYC, Intel Xeon).", "PBEsol stresses of the perfect crystal, for its lattice, in the DFT code (1 atoms): 5 s on 16 vCPUs (AMD EPYC).", "PBEsol single point, with a search for lower electronic states, in the DFT code, 2 runs (128 atoms): 269 to 347 s each on 16 vCPUs (AMD EPYC, Intel Xeon).", "RPBE stresses of the perfect crystal, for its lattice, in the DFT code (1 atoms): 4 s on 16 vCPUs (AMD EPYC).", "RPBE single point, with a search for lower electronic states, in the DFT code, 2 runs (128 atoms): 164 to 321 s each on 16 vCPUs (AMD EPYC).", "PBEsol single point, with a search for lower electronic states, in the DFT code, 3 runs (150 to 151 atoms): 24 to 35 s each on one H200.", "RPBE single point, with a search for lower electronic states, in the DFT code, 3 runs (150 to 151 atoms): 24 to 41 s each on one H200.", "r²SCAN relaxation, 5 runs (150 to 151 atoms): 16 to 23 s each on one H200.", "r²SCAN single point, with a search for lower electronic states, in the DFT code, in which at least one calculation stopped for want of memory (151 atoms): 1,746 s on 16 vCPUs (Intel Xeon).", "r²SCAN single point, with a search for lower electronic states, in the DFT code (151 atoms): 75 s on one H100.", "PBEsol single point, with a search for lower electronic states, in the DFT code, 2 runs (151 atoms): 37 to 40 s each on one H100.", "RPBE single point, with a search for lower electronic states, in the DFT code, 2 runs (151 atoms): 41 to 46 s each on one H100."]}